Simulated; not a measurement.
{"formula": "Cs2OSeCl4", "space_group": "Cmcm", "property": "refractive index and optical absorption", "method": {"name": "r²SCAN+rVV10 by independent particles, moved to HSE06's gap, without excitons, local fields, phonons or spin–orbit coupling", "program": "dft", "known_error": "In our tests on 54 crystals with direct gaps over 1.2 eV, it missed the refractive index measured below the gap by 3% on average, while Abbe numbers were about a quarter too high, and absorption near the edge was often only half the measured."}, "notes": ["Coordinates of k are in the reciprocal axes of the conventional cell.", "The remaining notes are on the crystal's structure and ground state.", "The gap of a halide in r²SCAN+rVV10 is typically 25 to 35% too narrow, by our tests."], "structure": {"cell": {"a": 7.42, "b": 15.347, "c": 8.655}, "sites": [["Cs", "4c", 0, 0.0406, 0.25], ["Cs", "4c", 0, 0.726, 0.25], ["O", "4c", 0, 0.2515, 0.25], ["Se", "4c", 0, 0.3562, 0.25], ["Cl", "16h", 0.239, 0.3787, 0.0488]], "relaxed_in": "r²SCAN+rVV10", "starting_structure": "a calculated one, made by putting other elements into a structure from the Materials Project or the Crystallography Open Database and relaxing it with the learned potential PET-OMat"}, "values": {"refractive_index_at_long_wavelengths": 1.87, "electronic_permittivity": 3.51, "refractive_index_at_589_nm": 1.95, "refractive_index_at_589_nm_by_polarisation": {"along a": 2.06, "along b": 1.73, "along c": 2.04}, "birefringence_at_long_wavelengths": 0.264, "birefringence_at_589_nm": 0.33, "abbe_number": 15, "onset_of_direct_absorption_at_1_per_μm_eV": 4.19, "onset_above_band_gap_eV": 0.18, "onset_of_direct_absorption_at_10_per_μm_eV": 4.23, "direct_absorption_at_589_nm_per_μm": 0, "efficiency_of_an_ideal_solar_cell_0.5_μm_thick_by_direct_absorption_percent": 0.0}, "ground_state": {"method": "r²SCAN+rVV10", "program": "dft", "energy_above_hull_meV_per_atom": 22, "magnetic_order": "none"}, "notes_on_the_results": {"notes": ["Every transition is moved up by 0.69 eV, which makes the least direct gap 4.17 eV, as in HSE06. The band gap in HSE06 is 4.01 eV, and without phonons nothing is absorbed between the two.", "The transition across r²SCAN+rVV10's least direct gap, at a point near k = (0.46, 0, 0), is forbidden or nearly so: its Kane energy 2|p|²/m is under 0.01 eV. The first transition at that point whose mean Kane energy is 1 eV or more lies 0.08 eV higher. But absorption is strong just above that gap, so the transition across the least direct gap doesn't describe the edge.", "Some polarisation reaches 1 per μm at 4.18 eV, and at 4.31 eV all of them do, a spread of 0.14 eV. By axis, it is first reached at 4.18 eV along a, 4.31 eV along b and 4.22 eV along c.", "Up to 11 eV, the mean ε₂, smoothed by 0.1 eV, has 5 peaks, of which the lowest in energy and the most prominent are 7.1 at 4.4 eV, 6.3 at 5.7 eV, 2.7 at 9.5 eV and 4.7 at 10.6 eV.", "The onsets share the error of HSE06's gap. In our tests on crystals other than halides to which it gave 4 to 6 eV, HSE06 missed 14 measured band gaps by 0.4 eV on average, nearly always too narrow, and 28 edges of absorption by as much, either way."]}, "run_times": {"this_property": ["HSE06 single point with band energies (16 atoms, 3×3×3 k-mesh, bands at 10 k-points): 77 s on 16 vCPUs (Intel Xeon).", "r²SCAN+rVV10 single point with independent-particle optics (16 atoms, 36 k-points, 154 bands, k·p interpolation between the k-points): 2.4 min on 4 vCPUs (Intel Xeon).", "r²SCAN+rVV10 single point with independent-particle optics (16 atoms, 36 k-points, 1 k-point for the optics, 36 empty bands): 86 s on 4 vCPUs (Intel Xeon).", "Together these used 36 vCPU-minutes."]}}